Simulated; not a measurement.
{"formula": "Se", "space_group": "P3_121", "property": "point defect", "of": {"defect": "S on Se's site"}, "method": {"name": "DD-RSH-CAM supercell at one k-point, with the atoms held where r²SCAN+rVV10 left them after a search in PBEsol, and corrected for its size", "program": "VASP 6.6.1, with our DFT code for the band gap and the permittivities, and pydefect 0.10.1 for the correction", "known_error": "This sort of defect wasn't checked systematically, but donors' levels deeper than 0.1 eV were 0.4 eV from measured ones on average, and anion vacancies' 0.2 eV."}, "notes": ["Charges from +2 to −2 were calculated, in a supercell of 54 atoms whose images lie 12.5 Å apart. There, at one mean-value k-point, away from Γ, VASP relaxed 15 defect structures with PBEsol, and then, with r²SCAN+rVV10, the best at each charge that the defect held. A relaxation stops, often at its first step in the second functional, once it is predicted to gain under 4 meV more in the first or 8 meV in the second, and that gain is counted. One that runs out of steps may have up to 50 meV left. The size correction (after Kumagai and Oba) uses a static permittivity of 9.9 to 15.6 by axis.", "Only the nearest neighbours are listed, so longer bonds may be left out."], "caution": "Some of these results are doubtful; see the notes after them.", "structure": {"cell": {"a": 4.299, "c": 5.036}, "sites": [["Se", "3a", 0.2282, 0, "1/3"]], "relaxed_in": "r²SCAN+rVV10", "starting_structure": "a measured one from the Crystallography Open Database"}, "values": {"host_band_gap_eV": 1.62, "stable_charges": [0], "transition_levels": []}, "ground_state": {"method": "r²SCAN+rVV10", "program": "our DFT code", "energy_above_hull_meV_per_atom": 0, "magnetic_order": "none"}, "notes_on_the_results": {"notes": ["VASP then ran DD-RSH-CAM on three of the defect's structures and on the perfect cell, with the atoms held. Those are the states that were stable in r²SCAN or might become so, and the hybrid hasn't tested any other charge. The valence-band top is the perfect cell's highest level, moved by r²SCAN's step from its k-point to the true top, and the gap of 1.6 eV is DD-RSH-CAM's by our DFT code. DD-RSH-CAM's share of exact exchange falls from 100% at short range to 9% at long range, which is the inverse of the crystal's electronic permittivity, and is half way between at 0.4 Å.", "The defect is neutral at every Fermi level, with no level found in the gap. No positive state was found to be stable in the gap. No negative state was found to be stable in the gap (though the crossing (0/−2) lies only 0.17 eV inside the conduction band).", "Counting from the valence-band top, the study from r²SCAN+rVV10's energies, in HSE06's gap of 1.6 eV, has (0/−2) at 1.49 eV. That puts (0/−2) 0.08 eV below HSE06's conduction-band bottom.", "At a charge of 0, it has 2 Se at 2.22 to 2.26 Å, where Se had 2 Se at 2.39 Å.", "At a charge of −2 at least one starting structure didn't settle, or rearranged the whole cell, and is left out.", "The remaining notes are on the crystal's structure and ground state.", "At its size, the gap in r²SCAN+rVV10 is typically 20 to 40% too narrow, by our tests, and can be under half the real one."]}, "run_times": {"this_property": ["Our DFT code, r²SCAN DFPT permittivity and Born charges with their ground state (3 atoms, 288 k-points, 12×12×12 k-mesh for the density and further k-points of its own for the field's response): 95 s on 4 vCPUs (AMD EPYC).", "Our DFT code, RPA@r²SCAN dielectric matrix at one q-point with its ground state (3 atoms, 9 k-points, 724 empty bands, 150 eV screening cutoff): 13 s on 4 vCPUs (AMD EPYC).", "Our DFT code, DD-RSH-CAM single point (3 atoms, 243 k-points): 28 s on 16 vCPUs (AMD EPYC).", "Our DFT code, DD-RSH-CAM's screened stand-in single point with band energies (3 atoms, 243 k-points, bands at 5 k-points): 47 s on 16 vCPUs (AMD EPYC).", "Our DFT code, r²SCAN single point, 2 runs (3 atoms): 6 s (135 k-points) and 7 s (486 k-points) on 4 vCPUs (AMD EPYC).", "Our DFT code, r²SCAN single point with band energies, 6 runs (3 atoms): from 5 s (135 k-points, bands at 32 k-points) to 8 s (135 k-points, bands at 106 k-points) on 4 vCPUs (AMD EPYC), summing to 39 s.", "Our DFT code, HSE06 single point with band energies (3 atoms, 243 k-points, bands at 5 k-points): 43 s on 16 vCPUs (AMD EPYC).", "Our DFT code, r²SCAN DFPT Γ-point phonons, permittivity and Born charges with their ground state (3 atoms, 288 k-points, 12×12×12 k-mesh for the density and further k-points of its own for the field's response): 79 s on 4 vCPUs (AMD EPYC).", "pydefect, finite-size charge corrections, 17 runs: 2 to 3 s each on 4 vCPUs, summing to 44 s.", "Its runs, timed or not, include those on the perfect crystal, and the semilocal search for the defect's structures."]}}